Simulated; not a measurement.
{"formula": "Na2C2O4", "space_group": "P2_1/c", "property": "large polarons", "method": {"name": "r²SCAN, by Fröhlich's model and Feynman's solution of it, from the band masses, the Born charges and the vibrations at Γ", "program": "dft", "known_error": "In our tests on six simple semiconductors and halides, the electrons' coupling lay within 20% of the value that follows from measurements in five (listed by Devreese, arXiv:cond-mat/0004497) and was half of it in CuCl (whose measured phonon we took from memory), and holes, edges of d or f bands and compounds of Pb, Bi or Po weren't tested."}, "notes": ["Masses are in electron masses, at the polar phonons' energy from each band edge, and α is the Fröhlich coupling. The model leaves out short-range forces, which can trap a carrier whatever its α.", "Here k is in the reciprocal vectors of the cell that is given.", "The remaining notes are on the crystal's structure and ground state.", "The gap in r²SCAN is typically 20 to 30% too narrow, by our tests."], "caution": "Some of these results are doubtful; see the notes after them.", "structure": {"cell": {"a": 3.435, "b": 5.245, "c": 10.347, "beta": 92.44}, "sites": [["Na", "4e", 0.2005, 0.0565, 0.1439], ["C", "4e", 0.3851, 0.0429, 0.4361], ["O", "4e", 0.2752, 0.2292, 0.9301], ["O", "4e", 0.3276, 0.6224, 0.8496]], "relaxed_in": "r²SCAN", "starting_structure": "a measured one from the Crystallography Open Database"}, "values": {"electron_frohlich_coupling": 7.96, "electron_polaron_binding_meV": null, "electron_polaron_mass_m_e": null, "hole_frohlich_coupling": null, "hole_polaron_binding_meV": null, "hole_polaron_mass_m_e": null, "mean_longitudinal_polar_phonon_meV": 43}, "ground_state": {"method": "r²SCAN", "program": "dft", "energy_above_hull_meV_per_atom": 22, "magnetic_order": "none"}, "notes_on_the_results": {"notes": ["ε∞ is 2.28 and ε₀ is 5.15, and 1/ε∞ − 1/ε₀, as a mean over directions, is 0.246. The longitudinal polar modes that screen most lie between 21 and 169 meV. One mean stands for them only roughly.", "Electrons, at the zone-boundary point k = (0.5, 0, 0): the conductivity mass is 2.7, and α uses ⟨√m⟩² = 2.9. Summed over the polar modes, α is 7.96, and with a mean phonon of 43 meV the length √(ħ/2mω) is 5.5 Å. The polaron is bound by 415 meV, and its mass is 150. With the band's anisotropy, the coupling is taken to add to the polaron's mass as α = 8.80 would in a round band. By direction and band, the masses run from about 1.8 to 6.1 or more, so one mass stands for them only roughly. The polaron's binding and mass count as no value, since so strongly coupled a carrier may well trap itself and hop, which a large polaron's model doesn't describe.", "Holes, at the zone-boundary point k = (0.5, 0.5, −0.5): the conductivity mass is 6.6, and α uses ⟨√m⟩² = 10, over 2 bands. Summed over the polar modes, α is 15.24, and with a mean phonon of 41 meV the length √(ħ/2mω) is 3.0 Å. The polaron is bound by 1140 meV, and its mass is 25000. With the band's anisotropy, the coupling is taken to add to the polaron's mass as α = 21.50 would in a round band. The bands' mixing, which is left out, would make the polaron heavier. By direction and band, the masses run from about 2.3 to 80 or more, so one mass stands for them only roughly. The polaron's binding and mass are unsure, since so strongly coupled a carrier may well trap itself and hop, which a large polaron's model doesn't describe. None of these numbers for the holes counts as a value, since in r²SCAN another valley at a point near k = (0.16, 0, −0.29), or a flat stretch of the band, lies within 0.05 eV of their edge, and the model leaves that out.", "The remaining notes are on the crystal's structure and ground state.", "Learned potentials relaxed some other structures of this formula and put them higher, and DFT didn't calculate them, so one may still be lower."]}, "run_times": {"this_property": ["r²SCAN DFPT Γ-point phonons, permittivity and Born charges with their ground state (16 atoms, 56 k-points, further k-points of its own for the field's response): 22 s on 16 vCPUs (AMD EPYC).", "r²SCAN single point with band energies, 4 runs (16 atoms, 56 k-points): from 5 s (bands at 60 k-points) to 7 s (bands at 105 k-points) on 16 vCPUs (AMD EPYC), summing to 24 s.", "r²SCAN single point with band energies (16 atoms, 56 k-points, bands at 16 k-points): 10 s on 4 vCPUs (AMD EPYC).", "Together these used 13 vCPU-minutes."]}}